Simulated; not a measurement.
{"formula": "BaSr7MnTi7O24", "space_group": "R3m", "property": "lattice thermal conductivity", "of": {"temperature_K": 300}, "method": {"name": "the phonons' Boltzmann equation with three-phonon, four-phonon and isotope scattering but none by spins, and wave-like tunnelling between branches, on forces from r²SCAN+U", "program": "The DFT code, phono3py 4.13 and FourPhonon 1.3, with our own scripts for the force constants", "known_error": "In our test of r²SCAN near 300 K on 7 crystals with such strongly damped phonons, it was typically a factor of 1.4 from the measured value, and mostly too low. None of those was a metal or a magnet, or held hydrogen."}, "notes": ["Ba and Sr are ordered here on sites with like surroundings, over which a real sample may mix them at random. The conductivity is the ordered model's. Scattering by disorder is left out, so the disordered alloy's may be several times lower, above all where it mixes unlike masses.", "The conductivity is a mean over directions, for the perfect lattice as it is at 0 K, whether or not that survives to this temperature.", "The force constants were fitted to the forces in 24 randomly displaced supercells, with Born charges found by perturbation theory with PBEsol+U, on the crystal as relaxed in that, with a U of 3.9 eV on Mn.", "The forces are those of the antiferromagnetic state that was calculated, at 0 K. Heat that the spins carry is left out, and so is their scattering of phonons. That scattering would lower the lattice's part, above all where the spins are disordered. In our test at 300 K, MnF₂, MnO and MnTe, and NiO and Fe₂O₃ with a U, came out at 0.7 to 1.4 times their measured conductivities, but Cr₂O₃ at 3.4 times.", "The strongest bonds set the cubic forces' share, which says little of a loosely held atom.", "The carriers' medians are weighted by the heat that each mode carries, and that of the free path needn't be the product of the other two. These medians follow whichever modes still carry the heat, so more scattering can raise them.", "Branches are counted from the lowest at each wavevector.", "The phonons' mesh has 225 wavevectors, and a listed mode's share of the heat is that of all its equivalent wavevectors together. The modes nearest Γ also stand for the longer waves that the mesh misses, so their shares, and those of the lowest frequencies, depend on the mesh. The four-phonon rates are sampled at random, so the lifetime and share of a mode that is scattered mostly that way can be far off.", "Tunnelling between branches is in the conductivity, and is left out of the shares of the heat and of the medians.", "This cell is nearly made up of copies of a smaller one, whose branches it folds together, so tunnelling's share isn't settled. In our test, on structures that a learned potential relaxed and with its forces, practically pure MgO, Si and AlN in cells of 16 to 64 atoms got 11 to 25% less conductivity than in their own cells, and up to 22% of it counted as tunnelling, against under 1%.", "An element's sites are numbered in the order in which the structure lists them.", "The heat capacity and the diffusivity too are the vibrations' alone.", "Wavevectors q are in the reciprocal axes of the conventional cell.", "The remaining notes are on the crystal's structure and ground state.", "In our tests on oxides, the gap in r²SCAN with a U missed measured ones by 0.5 eV on average, and was about as often too wide as too narrow.", "r²SCAN+U can choose the wrong magnetic order, or give one to a crystal that really has none."], "caution": "Some of these results are doubtful; see the notes after them.", "structure": {"cell": {"a": 11.054, "c": 13.536}, "sites": [["Ba", "3a", 0, 0, -0.0001], ["Sr", "3a", 0, 0, 0.4972], ["Sr", "9b", 0.1657, 0.8343, 0.3312], ["Sr", "9b", 0.168, 0.832, 0.8323], ["Mn", "3a", 0, 0, 0.2493], ["Ti", "3a", 0, 0, 0.7475], ["Ti", "9b", 0.1659, 0.8341, 0.5815], ["Ti", "9b", 0.168, 0.832, 0.0818], ["O", "9b", 0.0831, 0.9169, 0.6643], ["O", "9b", 0.083, 0.917, 0.1693], ["O", "9b", 0.2488, 0.7512, 0.4966], ["O", "9b", 0.2517, 0.7483, 0.9982], ["O", "18c", 0.0004, 0.2534, 0.9988], ["O", "18c", 0.0847, 0.4176, 0.1651]], "relaxed_in": "r²SCAN+U (U = 1.7 eV on Mn and 1.4 eV on Ti)", "starting_structure": "a calculated one from the Materials Project"}, "values": {"conductivity_W_per_m_K": 5.1, "conductivity_by_axis_W_per_m_K": {"a": 5.0, "b": 5.0, "c": 5.2}, "isotopically_pure_conductivity_W_per_m_K": 5.1, "conductivity_in_100_nm_grains_W_per_m_K": 4.9, "conductivity_by_axis_within_one_100_nm_grain_W_per_m_K": {"a": 4.8, "b": 4.8, "c": 5.0}, "frequency_below_which_heat_is_carried_in_100_nm_grains_cm-1": {"50%": 183, "90%": 383}, "percent_of_heat_by_the_lowest_three_branches_in_100_nm_grains": 19, "lattice_thermal_diffusivity_mm2_per_s": 1.8, "isochoric_heat_capacity_MJ_per_m3_K": 2.78, "heat_carriers": {"median_free_path_nm": 2.3, "median_speed_km_per_s": 3.4, "median_lifetime_ps": 0.71, "percent_of_heat_capacity_that_carries_half_the_heat": 9.2}, "frequency_below_which_heat_is_carried_cm-1": {"50%": 176, "90%": 381}, "percent_of_heat_by_frequency_cm-1": {"0 to 50": 9, "50 to 100": 19, "100 to 150": 12, "150 to 200": 18, "200 to 250": 9, "250 to 300": 10, "300 to 350": 8, "350 to 400": 7, "400 to 450": 6, "over 450": 2}, "percent_of_heat_by_branch": {"1": 7, "2": 10, "3": 4, "4": 4, "5": 2, "6": 1, "7 to 120": 72}, "modes_that_carry_the_most_heat": [{"branch": 2, "at": "q = (1/5, 0, 0)", "equivalent_wavevectors": 6, "frequency_cm-1": 32, "speed_km_per_s": 4.2, "lifetime_ps": 8.6, "percent_of_heat": 2.1}, {"branch": 3, "at": "q = (1/5, 0, 0)", "equivalent_wavevectors": 6, "frequency_cm-1": 55, "speed_km_per_s": 7.5, "lifetime_ps": 2.5, "percent_of_heat": 1.9}, {"branch": 2, "at": "q = (0, 1/5, 1/3)", "equivalent_wavevectors": 6, "frequency_cm-1": 48, "speed_km_per_s": 3.9, "lifetime_ps": 8.0, "percent_of_heat": 1.7}, {"branch": 1, "at": "q = (1/5, 0, 0)", "equivalent_wavevectors": 6, "frequency_cm-1": 32, "speed_km_per_s": 4.2, "lifetime_ps": 6.5, "percent_of_heat": 1.6}, {"branch": 2, "at": "q = (1/5, 0, 1/3)", "equivalent_wavevectors": 6, "frequency_cm-1": 48, "speed_km_per_s": 3.8, "lifetime_ps": 7.2, "percent_of_heat": 1.4}, {"branch": 4, "at": "q = (0, 0, 1/3)", "equivalent_wavevectors": 2, "frequency_cm-1": 65, "speed_km_per_s": 7.4, "lifetime_ps": 4.3, "percent_of_heat": 1.4}, {"branch": 4, "at": "q = (1/5, 0, 1/3)", "equivalent_wavevectors": 6, "frequency_cm-1": 80, "speed_km_per_s": 6.3, "lifetime_ps": 2.2, "percent_of_heat": 1.2}, {"branch": 1, "at": "q = (1/5, 0, 1/3)", "equivalent_wavevectors": 6, "frequency_cm-1": 47, "speed_km_per_s": 3.6, "lifetime_ps": 4.6, "percent_of_heat": 0.8}], "heat_capacity_weighted_anharmonic_linewidth_percent_of_frequency": 4.3, "cubic_forces_at_classical_thermal_displacements_percent_of_harmonic": 13, "four_phonon_percent_of_heat_carrying_phonons_scattering": 18, "tunnelling_percent_of_conductivity": null}, "ground_state": {"method": "r²SCAN+U", "program": "dft", "energy_above_hull_meV_per_atom": 9, "magnetic_order": "antiferromagnetic"}, "notes_on_the_results": {"notes": ["The conductivity would be 15% higher without four-phonon scattering, and 1% lower in the relaxation-time approximation.", "Our own correction for the longest sound waves, which phono3py's mesh samples poorly, gives 3% of the conductivity.", "The grains' walls are taken to scatter every phonon. The conductivity in grains includes 2.3 W/(m K) of tunnelling, which was calculated again with the walls' scattering added to the modes' widths. The values by axis within one grain include tunnelling.", "Tunnelling isn't calculated again for the mean values without four-phonon scattering and with one isotope of each element, but is held at 2.3 W/(m K).", "By the fitted force constants, the lowest optical mode at Γ is 40 cm⁻¹, moving the atoms mostly perpendicular to c, with 99% of its kinetic energy on O (28% on O6 and 25% on O1); and the lowest mode of the waves that double the cell, at q = (1/2, 0, 1/2), is 57 cm⁻¹, with 98% of its kinetic energy on O (28% on O1 and 27% on O6). Under 40 cm⁻¹ the fit can be off by tens of cm⁻¹, and can hide a weak instability. A mode can be low because its atoms are heavy, so these shares needn't show which atom is held most loosely. But a separate calculation by frozen waves gave 19 cm⁻¹ for the lowest optical mode at Γ. So at least one of the two calculations is off there, and the conductivity may be too.", "At 300 K its phonons are strongly damped. Heat then also shifts their frequencies, which is left out, and can change the value by a third or more.", "In its harmonic spectrum, by frozen waves, a mode at Γ or on the zone's boundary is too soft, beside the calculation's noise, to be sure of its frequency or that it's real."]}, "run_times": {"this_property": ["Drawing of randomly displaced supercells: 5 s on 4 vCPUs (AMD EPYC).", "r²SCAN+U single point, 28 runs (spin-polarised): from 88 s (240 atoms, 2 k-points) to 12 min (320 atoms, 4 k-points) on 16 vCPUs, summing to 2.0 h.", "PBEsol+U single point (80 atoms, 2×2×2 k-mesh, spin-polarised): 66 s on 4 vCPUs (AMD EPYC).", "PBEsol+U single point (80 atoms, 50 k-points, spin-polarised): 97 s on 16 vCPUs (Intel Xeon).", "PBEsol+U relaxation (80 atoms, 2×2×2 k-mesh, spin-polarised, 6 steps): 37 s on 16 vCPUs (Intel Xeon).", "PBEsol+U single point with band energies, 2 runs (80 atoms, 50 k-points, spin-polarised): 92 s (bands at 3 k-points) and 1.8 min (bands at 13 k-points) on 16 vCPUs.", "PBEsol+U DFPT permittivity and Born charges with their ground state (80 atoms, 16 k-points, further k-points of its own for the field's response, spin-polarised): 6.5 min on 16 vCPUs (Intel Xeon).", "phono3py and FourPhonon, phonon Boltzmann transport with three-phonon scattering and randomly sampled four-phonon processes, after a fit of force constants to given forces (40 atoms, 225 three-phonon q-points): 8.7 min on 16 vCPUs (Intel Xeon).", "Together these used 37 vCPU-hours."]}}